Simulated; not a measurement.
{"formula": "V2O5", "space_group": "Fdd2", "property": "dielectric response", "method": {"name": "r²SCAN perturbation theory, at 0 K", "program": "dft", "known_error": "In our tests against measurements, in r²SCAN, electronic permittivities under 5, in transition metals' compounds, were typically 10% off (4 crystals), and static ones under 20 were 4% off (85, mostly measured at room temperature)."}, "notes": ["The indices and the reflectance, at normal incidence, hold well below the gap and above the vibrations, and the polarisability is by Clausius and Mossotti's relation. A single permittivity is a mean over directions, and the single index and the reflectance follow from the mean electronic permittivity. The principal indices are listed lowest first, and the birefringence is their spread.", "Tensors have x along a and y in the plane of a and b, and a Born tensor is that of the atom at its site's listed position, with a row for each direction of the field. An element's sites are numbered in the structure's order.", "The listed frequencies are harmonic, at Γ and transverse, with each degenerate set given once. Stability away from Γ wasn't calculated.", "The static permittivity is for a cell that keeps its shape, so it leaves out any part from a piezoelectric strain.", "The remaining notes are on the crystal's structure and ground state.", "In our tests on thirteen oxides of pentavalent V, the gap in r²SCAN was from 13% narrower than the measured one to 30% wider, and more often wider."], "caution": "Some of these results are doubtful; see the notes after them.", "values": {"static_permittivity": 5.74, "electronic_permittivity": 3.12, "ionic_permittivity": 2.62, "refractive_index": 1.77, "principal_refractive_indices": [1.581, 1.827, 1.879], "birefringence": 0.298, "reflectance_below_the_gap": 0.077, "electronic_polarisability_Å3_per_formula_unit": 13.8, "static_permittivity_tensor": [[6.55, 0, 0], [0, 7.12, 0], [0, 0, 3.54]], "electronic_permittivity_tensor": [[3.34, 0, 0], [0, 3.53, 0], [0, 0, 2.5]], "born_charges_e": [{"site": "V", "mean": 4.46, "tensor": [[4.98, 0.04, 1.16], [0.23, 5.4, -0.11], [1.33, 0.03, 3.01]]}, {"site": "O1", "mean": -2.36, "tensor": [[-0.74, -0.79, 0], [-1.37, -5.75, 0], [0, 0, -0.58]]}, {"site": "O2", "mean": -2.49, "tensor": [[-3.88, 2.36, 1.8], [2.22, -2.05, -1.19], [1.78, -1.24, -1.54]]}, {"site": "O3", "mean": -0.79, "tensor": [[-0.73, -0.08, -0.53], [-0.07, -0.47, -0.14], [-0.42, -0.07, -1.18]]}], "infrared_active_frequencies_cm-1": [27, 33, 56, 61, 72, 131, 165, 175, 207, 235, 283, 287, 301, 319, 340, 361, 363, 466, 470, 560, 576, 675, 679, 682, 929, 945, 1059, 1070, 1077], "permittivity_that_each_adds": [0.01, 0.0, 0.0, 0.0, 0.0, 0.0, 0.0, 0.0, 0.0, 0.0, 0.0, 0.0, 0.01, 0.0, 0.0, 0.0, 0.0, 0.01, 0.02, 0.01, 0.0, 1.01, 1.17, 0.29, 0.02, 0.0, 0.0, 0.01, 0.03], "other_optical_frequencies_cm-1": [61, 63, 156, 267, 355, 364, 542, 565, 975, 1069], "highest_polar_longitudinal_frequency_cm-1": 1105}, "measured": ["Measured on V2O5 (Pmmn): electronic permittivity 4.", "Measured on V2O5 (Pmmn): highest zone-centre phonon 992 cm⁻¹ (Raman spectroscopy).", "Measured on V2O5 (layered V2O5 (PDF 41-1426), Pmmn): highest zone-centre phonon 996 cm⁻¹ (powder, operando Raman spectroscopy).", "Measured on V2O5 (Pmmn): refractive index 2.42.", "Measured on V2O5 (Pmmn): static permittivity 13.84.", "Measured on V2O5 (Pmmn): static permittivity 14."], "structure": {"cell": {"a": 10.146, "b": 19.975, "c": 5.525}, "sites": [["V", "16b", 0.0423, 0.0802, 0], ["O", "8a", 0, 0, 0.1127], ["O", "16b", 0.1018, 0.372, 0.4539], ["O", "16b", 0.1345, 0.3213, 0.0006]], "relaxed_in": "r²SCAN", "starting_structure": "a calculated one from the Alexandria database"}, "ground_state": {"method": "r²SCAN", "program": "dft", "energy_above_hull_meV_per_atom": 52, "magnetic_order": "none"}, "notes_on_the_results": {"notes": ["Of the 2.62 that the ions add to the mean permittivity, 1.17 comes from the vibration at 679 cm⁻¹ (kinetic energy 76% O and 24% V), 1.01 from that at 675 cm⁻¹ (78% O and 22% V) and 0.29 from that at 682 cm⁻¹ (78% O and 22% V). The polar vibrations' mean frequency, weighted by what each adds and taken over inverse squares, is 683 cm⁻¹. That leaves out those under 675 cm⁻¹, which together add only 0.08.", "The lowest optical vibration's kinetic energy is 55% O and 45% V, and the highest one's 74% O and 26% V.", "The stiffness against its softest strain is too small, or too uncertain, to tell whether the structure is mechanically stable.", "The remaining notes are on the crystal's structure and ground state.", "The crystal lies 52 meV per atom above another structure of this formula, one from our own calculations in space group P4/n.", "Another structure of this formula, a measured one (COD 2020756) in space group Pmmn, lies 40 meV per atom below the crystal."]}, "run_times": {"this_property": ["r²SCAN DFPT Γ-point phonons, permittivity and Born charges with their ground state (14 atoms, 48 k-points, further k-points of its own for the field's response): 34 s on 16 vCPUs (AMD EPYC)."]}}